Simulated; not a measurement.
{"formula": "Li2Sr6Cr2ON8", "space_group": "P-1", "property": "spin–orbit splittings at the band edges", "method": {"name": "r²SCAN with spin–orbit coupling", "program": "dft", "known_error": "In our tests on 11 semiconductors with no atom heavier than tellurium, r²SCAN's split-off energies were typically 5% under the measured ones (in Carrier and Wei, arXiv:cond-mat/0403409), while its gaps are usually too narrow, and its spin splittings have had only one test against measurement (Sakano et al., arXiv:1205.3005)."}, "notes": ["The bands, and so the gap, were made self-consistent with spin–orbit coupling, with no atom moved.", "The crystal has an inversion, which with time reversal keeps every level twofold, so no band's spins are split.", "Coordinates of k are in the reciprocal axes of the conventional cell.", "The remaining notes are on the crystal's structure and ground state.", "The gap in r²SCAN is typically 20 to 30% too narrow, by our tests."], "values": {"r²SCAN_gap_without_the_coupling_eV": 2.01, "r²SCAN_gap_with_the_coupling_eV": 2.01, "valence_top_at": "zone-boundary point k = (0.5, 0.5, 0)", "conduction_bottom_at": "near k = (0.35, 0.42, −0.02)", "valence_spin_splitting_meV": 0, "valence_spin_splitting_coefficient_α_eV_Å": 0, "conduction_spin_splitting_meV": 0, "conduction_spin_splitting_coefficient_α_eV_Å": 0}, "structure": {"cell": {"a": 6.146, "b": 6.823, "c": 7.523, "alpha": 82.3, "beta": 75.16, "gamma": 70.02}, "sites": [["Li", "2i", 0.2746, 0.9906, 0.0912], ["Sr", "2i", 0.2008, 0.6886, 0.4665], ["Sr", "2i", 0.206, 0.6357, 0.929], ["Sr", "2i", 0.299, 0.1197, 0.6986], ["Cr", "2i", 0.2878, 0.2875, 0.2505], ["O", "1a", 0, 0, 0], ["N", "2i", 0.0348, 0.5096, 0.2656], ["N", "2i", 0.214, 0.0696, 0.3562], ["N", "2i", 0.4217, 0.2444, 0.0208], ["N", "2i", 0.4859, 0.3191, 0.3647]], "relaxed_in": "r²SCAN", "starting_structure": "a measured one from the Crystallography Open Database"}, "ground_state": {"method": "r²SCAN", "program": "dft", "energy_above_hull_meV_per_atom": 0, "magnetic_order": "none"}, "notes_on_the_results": {"notes": ["Without the coupling, neither edge is a threefold level that lies clear of the other bands, so no split-off energy is given."]}, "run_times": {"this_property": ["r²SCAN+SOC single point with band energies (19 atoms, 36 k-points, with a search for the band edges over many further k-points): 21 s on 16 vCPUs (AMD EPYC)."]}}